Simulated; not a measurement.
{"series": "A molecule breaks one of a surface atom's bonds (the etchant: HF; the proton's relay: HF; the surface: amorphous Si₃N₄ with 4.3 F and 4.3 NH per nm²; the site: 2; the atom's end groups at first: F; the kind of bond: one to the solid; the earlier steps' gas: HF)", "what_changes": "the number of earlier steps on that atom, and where an atom has unlike bonds the one that breaks", "about": "These values are gathered from the members' own records, and the series may have further members that aren't given here. A pair of members is compared in the methods that have both. The methods disagree on it if two put it in opposite orders, each by more than any stated margin, and it's otherwise too close to tell if one is within that margin. Signs are counted likewise. A percentage is null where the mean size is within the margin. Agreement between methods doesn't show that they're right.", "quantities": [{"quantity": "the adsorption energy, in eV", "methods_and_checks": ["Plane-wave PAW DFT on slabs in VASP 6.6.1, with no zero-point terms. A learned potential proposed the structures, r²SCAN+rVV10 converged them, and any other method is a single point on those. Where 17 saddles from the same search were set against experiments, mostly for small molecules on silicon and metals, r²SCAN+rVV10's energy from the gas was off by 0.38 eV on average (70% of their mean size), and too low in 16. Against seven measured activation energies of eliminations from silanes, halodisilanes and germanes in the gas, r²SCAN+rVV10 with zero-point terms was off by 0.18 eV on average (8%), and missed our mark on the changes between like reactions (0.28 eV off, or about 100% of their mean size). On those molecules ωB97M-V (7%) and CCSD(T) (5%) met our marks. The highest step of one atom's removal didn't predict the measured activation energies of eight whole etches of Si and SiO₂, and missed our mark. Three of those, all by halogens or their atoms, had a stage for which no path to a stable product was found, and the other five were off by 0.8 eV on average (about 80%). These checks, and any counts of repeated searches, are from calculations in our DFT code, another code. The quickest 26 of 28 steps that were searched afresh in both codes had the same sort of outcome, though in one a search found only a part of the path. Their r²SCAN+rVV10 barriers and other energies differed by a mean 0.018 eV (under 2%), and by at most 0.05 eV but for two reaction energies (0.13 and 0.28 eV), whose searches probably found different products. The other 2 weren't compared. RPBE has no dispersion term, so can put a state that dispersion binds, as it does a large adsorbed molecule, far too high. The methods' agreement is therefore also counted without it."], "members": [{"member": "0, (*N)₂(*NH)SiF, bond to *N (a back bond)", "note": "Its own record lists a doubt. In its product one of the surface's halogens bridges two atoms.", "r²SCAN+rVV10": -1.18, "HSE06-D3(BJ)": -1.07, "rev-vdW-DF2": -1.09, "RPBE": -0.56}, {"member": "0, (*N)₂(*NH)SiF, bond to *NH (a back bond)", "note": "Its own record lists a doubt. The bond may stay as a dative one, so this is an addition across it.", "r²SCAN+rVV10": -1.18, "HSE06-D3(BJ)": -1.07, "rev-vdW-DF2": -1.09, "RPBE": -0.56}], "agreement": {"margin": 0.03, "all methods but RPBE": {"on_each_member's_sign": {"agree": 2, "disagree": 0}, "on_each_pair's_order": {"agree": 0, "disagree": 0, "too_close_to_tell": 1}}, "all methods": {"on_each_member's_sign": {"agree": 2, "disagree": 0}, "on_each_pair's_order": {"agree": 0, "disagree": 0, "too_close_to_tell": 1}}, "HSE06-D3(BJ) against r²SCAN+rVV10": {"on_each_member's_sign": {"agree": 2, "disagree": 0}, "on_each_pair's_order": {"agree": 0, "disagree": 0, "too_close_to_tell": 1}, "mean_difference": 0.11, "mean_absolute_difference_as_percent_of_the_mean_size": 9.3, "mean_absolute_difference_in_changes_between_members_as_percent_of_their_mean_size": null}, "rev-vdW-DF2 against r²SCAN+rVV10": {"on_each_member's_sign": {"agree": 2, "disagree": 0}, "on_each_pair's_order": {"agree": 0, "disagree": 0, "too_close_to_tell": 1}, "mean_difference": 0.09, "mean_absolute_difference_as_percent_of_the_mean_size": 7.6, "mean_absolute_difference_in_changes_between_members_as_percent_of_their_mean_size": null}, "RPBE against r²SCAN+rVV10": {"on_each_member's_sign": {"agree": 2, "disagree": 0}, "on_each_pair's_order": {"agree": 0, "disagree": 0, "too_close_to_tell": 1}, "mean_difference": 0.62, "mean_absolute_difference_as_percent_of_the_mean_size": 52.5, "mean_absolute_difference_in_changes_between_members_as_percent_of_their_mean_size": null}}}]}